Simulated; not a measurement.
{"material": "Al0.75Sc0.25N with Mg on 8.33% of the cation sites and Ti on 8.33% of the cation sites, stress-free", "wanted": "its permittivity, stiffness and piezoelectric constants", "series": ["Wurtzites with 4 Mg on cation sites and 4 Ti on cation sites, in a cell of 48 formula units, stress-free: the host changes", "Al0.75Sc0.25N with n Mg on cation sites and n Ti on cation sites, in a cell of 48 formula units, stress-free: the number n changes", "Al0.75Sc0.25N with 4 X on cation sites and 4 Ti on cation sites, in a cell of 48 formula units, stress-free: the element X changes", "Al0.75Sc0.25N with 4 Mg on cation sites and 4 X on cation sites, in a cell of 48 formula units, stress-free: the element X changes"], "method": "Plane-wave PAW DFT in our DFT code, at 0 K, in a neutral periodic cell of 48 formula units, Al28Sc12Ti4Mg4N48, with a smooth cutoff centred at 570 eV (510 in HSE06). Structures were searched with the learned potential PET-MAD, and relaxed on the forces of r²SCAN+rVV10. The cations are in one fixed quasi-random arrangement. The cell's a and c are relaxed, and it keeps its hexagonal shape. Values in r²SCAN, PBEsol, LDA and HSE06 are each relaxed again in that functional, on its own lattice. Gaps are between the last filled and the first empty level on four k-points that include Γ, after a search for lower electronic states. Optical permittivities and Born charges are by perturbation theory, on k-points that our DFT code refines. The ions' harmonic response, the stiffness and the Berry phases are by finite differences on the k-point (¼, ¼, ¼), and in HSE06 on those four points.", "definitions": "Permittivities are relative and at fixed strain, stiffnesses are at fixed field, and piezoelectric constants are the proper ones. All are those of one domain, with no part from moving walls, hopping defects or a change of phase. Axis 3 is c, from a cation to the anion that it bonds along c, and the tensors are averaged about it. d33f = e33/C33 and e31f = e31 − e33·C13/C33 are a clamped film's, kt² = e33²/(e33² + ε₀·ε33·C33), and the sound speed is the longitudinal one at open circuit. The effective polar frequency is that at which one vibration with all the Born charges' strength would give the ions' part of the permittivity. The shifts are means along axis 3, for a field or a strain along it, and linearity is tested only there. Coordinations are Hoppe's effective ones.", "known_errors": ["Mean errors of r²SCAN+rVV10 against measurements at room temperature, with marks that were set beforehand: undoped wurtzites' stiffness, 5% on 15 values (mark 10%); undoped wurtzites' piezoelectric constants, 17% on 6 values (mark 20%); undoped wurtzites' static permittivity, 8% on 5 values (mark 15%); AlScN's stiffness, 5% on 14 values (mark 10%) and 8% on 6 changes with doping (mark 50%); AlScN's piezoelectric constants e, 10% on 11 values (mark 20%) and 22% on 2 changes with doping (mark 50%); AlScN's piezoelectric constants d, 13% on 7 values (mark 30%); d33 in wurtzite alloys other than AlScN, 57% on 4 values (mark 30%), which misses; their gain in d33, 37% on 6 changes with doping (mark 50%); AlN alloys' coupling, 36% on 7 values (mark 30%) and 65% on 2 changes with doping (mark 50%), which misses; AlN alloys' sound speed, 6% on 5 values (mark 7%) and 20% on 3 changes with doping (mark 50%); AlN alloys' static permittivity, 19% on 8 values (mark 20%); wurtzites' optical permittivity, 12% on 11 values (mark 10%) and 37% on 5 changes with doping (mark 50%), which misses.", "For AlN and its alloys alone, the sizes were off by these amounts: static permittivity −35 to +15% (9 values); constants e −13 to +24% (14 values); constants d −22 to +28% (9 values); coupling −4 to +94% (7 values); stiffness −16 to +14% (19 values); optical permittivity −6 to −3% (3 values).", "Most alloys' measured values are films' or resonators', and laboratories differ by up to about half, so that error may not all be the method's. Strained films, GaN's piezoelectric constants and hosts other than AlN, GaN and ZnO weren't checked against measurements.", "Against denser k-meshes, in three alloys, the semilocal permittivities, stiffnesses and e33 moved by 0.2% at most, and the shears' e by under 2%.", "In 8 polar cells VASP, along our DFT code's patterns of shifts, differed on average by 12.6% in the ions' part of ε33, 1.2% in e33 and 0.3% in C33.", "In 12 nitride alloys, the standard deviation between two or three quasi-random arrangements was 0 to 8% in e33, 1 to 12% in d33f and 0 to 5% in ε33."], "phases": {"wurtzite": {"static_permittivity_33": {"r²SCAN+rVV10": 13.86, "r²SCAN": 13.83, "PBEsol": 15.09, "LDA": 14.96, "HSE06": 13.7}, "static_permittivity_11": {"r²SCAN+rVV10": 9.75, "r²SCAN": 9.8, "PBEsol": 10.36, "LDA": 10.16, "HSE06": 9.56}, "optical_permittivity_33": {"r²SCAN+rVV10": 5.48, "r²SCAN": 5.46, "PBEsol": 6.04, "LDA": 6.0, "HSE06": 5.16}, "optical_permittivity_11": {"r²SCAN+rVV10": 5.15, "r²SCAN": 5.12, "PBEsol": 5.61, "LDA": 5.58, "HSE06": 4.87}, "e33_C_per_m2": {"r²SCAN+rVV10": 2.57, "r²SCAN": 2.46, "PBEsol": 2.8, "LDA": 2.99, "HSE06": 2.56}, "e31_C_per_m2": {"r²SCAN+rVV10": -0.69, "r²SCAN": -0.66, "PBEsol": -0.73, "LDA": -0.78, "HSE06": -0.67}, "e15_C_per_m2": {"r²SCAN+rVV10": -0.22, "r²SCAN": -0.21, "PBEsol": -0.23, "LDA": -0.24, "HSE06": -0.21}, "d33_pm_per_V": {"r²SCAN+rVV10": 24.4, "r²SCAN": 22.0, "PBEsol": 34.9, "LDA": 40.5, "HSE06": 23.9}, "d31_pm_per_V": {"r²SCAN+rVV10": -8.7, "r²SCAN": -7.8, "PBEsol": -12.2, "LDA": -14.1, "HSE06": -8.4}, "d15_pm_per_V": {"r²SCAN+rVV10": -2.2, "r²SCAN": -2.1, "PBEsol": -2.4, "LDA": -2.3, "HSE06": -2.1}, "d33f_pm_per_V": {"r²SCAN+rVV10": 12.92, "r²SCAN": 12.11, "PBEsol": 16.3, "LDA": 17.46, "HSE06": 12.81}, "e31f_C_per_m2": {"r²SCAN+rVV10": -2.4, "r²SCAN": -2.22, "PBEsol": -2.86, "LDA": -3.23, "HSE06": -2.35}, "thickness_coupling_kt2_percent": {"r²SCAN+rVV10": 21.3, "r²SCAN": 19.6, "PBEsol": 25.5, "LDA": 28.3, "HSE06": 21.3}, "C33_GPa": {"r²SCAN+rVV10": 199, "r²SCAN": 203, "PBEsol": 172, "LDA": 172, "HSE06": 200}, "C11_GPa": {"r²SCAN+rVV10": 304, "r²SCAN": 303, "PBEsol": 287, "LDA": 302, "HSE06": 306}, "C12_GPa": {"r²SCAN+rVV10": 148, "r²SCAN": 144, "PBEsol": 146, "LDA": 157, "HSE06": 146}, "C13_GPa": {"r²SCAN+rVV10": 132, "r²SCAN": 129, "PBEsol": 131, "LDA": 140, "HSE06": 131}, "C44_GPa": {"r²SCAN+rVV10": 101, "r²SCAN": 100, "PBEsol": 95, "LDA": 101, "HSE06": 103}, "sound_speed_along_c_km_per_s": {"r²SCAN+rVV10": 8.65, "r²SCAN": 8.67, "PBEsol": 8.25, "LDA": 8.3, "HSE06": 8.65}, "gap_eV": {"r²SCAN+rVV10": 2.22, "r²SCAN": 2.23, "PBEsol": 1.95, "LDA": 1.94, "HSE06": 3.19}, "lattice_constants_A": {"r²SCAN+rVV10": [3.27, 4.978], "r²SCAN": [3.272, 4.998], "PBEsol": [3.279, 4.951], "LDA": [3.256, 4.892], "HSE06": [3.27, 4.979]}, "what_explains_them_in_r²SCAN+rVV10": {"c_over_a": 1.522, "mean_u": 0.3966, "least_and_most_buckling_of_a_column_A": [0.3, 0.63], "volume_per_cation_site_A3": 23.05, "density_g_per_cm3": 3.385, "by_element": {"Al": {"coordination": 3.9, "bond_A": 1.901, "bader_charge_e": 2.49, "born_charge_11_33_e": [2.65, 2.79], "shift_against_N_pm_per_MV_per_cm": 0.29, "shift_against_N_pm_per_percent_of_strain": 1.12}, "Ti": {"coordination": 4.0, "bond_A": 1.924, "bader_charge_e": 2.04, "born_charge_11_33_e": [3.51, 3.87], "shift_against_N_pm_per_MV_per_cm": 0.31, "shift_against_N_pm_per_percent_of_strain": 1.58}, "Sc": {"coordination": 4.0, "bond_A": 2.081, "bader_charge_e": 1.89, "born_charge_11_33_e": [3.03, 3.32], "shift_against_N_pm_per_MV_per_cm": 0.5, "shift_against_N_pm_per_percent_of_strain": 2.25}, "Mg": {"coordination": 3.9, "bond_A": 2.069, "bader_charge_e": 1.7, "born_charge_11_33_e": [1.89, 2.06], "shift_against_N_pm_per_MV_per_cm": 0.34, "shift_against_N_pm_per_percent_of_strain": 1.66}, "N": {"coordination": 3.8, "bond_A": 1.943, "bader_charge_e": -2.24, "born_charge_11_33_e": [-2.75, -2.95]}}, "largest_shear_stress_that_the_held_shape_leaves_GPa": 0.2, "effective_polar_frequency_11_33_per_cm": [609, 482], "ions'_part_of_the_permittivity_33": {"linear": 8.38, "between fields of ±1 MV/cm": 8.37}, "with_the_ions_clamped": {"e33_C_per_m2": -0.53, "C33_GPa": 356}, "ions'_part_of_e33_C_per_m2": {"linear": 3.1, "between strains of ±0.5%": 3.1}}}}, "changes": {"from": "AlN with Sc on 25% of the cation sites, stress-free", "the wurtzite phase's static permittivity along c": {"r²SCAN+rVV10": 1.89, "r²SCAN": 1.85, "PBEsol": 2.29, "LDA": 2.38, "HSE06": 1.84, "methods_agree_on_the_sign": "yes"}, "the wurtzite phase's e33, in C/m²": {"r²SCAN+rVV10": 0.32, "r²SCAN": 0.29, "PBEsol": 0.44, "LDA": 0.5, "HSE06": 0.29, "methods_agree_on_the_sign": "yes"}, "the wurtzite phase's d33 with its plane clamped, in pm/V": {"r²SCAN+rVV10": 3.86, "r²SCAN": 3.45, "PBEsol": 5.75, "LDA": 6.62, "HSE06": 3.61, "methods_agree_on_the_sign": "yes"}, "the wurtzite phase's thickness coupling kt², in %": {"r²SCAN+rVV10": 5.2, "r²SCAN": 4.6, "PBEsol": 7.5, "LDA": 8.8, "HSE06": 4.7, "methods_agree_on_the_sign": "yes"}, "the wurtzite phase's C33, in GPa": {"r²SCAN+rVV10": -49, "r²SCAN": -48, "PBEsol": -52, "LDA": -58, "HSE06": -46, "methods_agree_on_the_sign": "yes"}}, "r²SCAN+rVV10_structure_of_the_wurtzite_phase": {"cell_A": [[9.811, 0.0, 0.0], [0.0, 11.328, 0.0], [0.0, 0.0, 9.957]], "fractional_positions": {"Al": "0.0010 0.0024 0.0035; 0.1620 0.2475 0.0063; 0.9971 0.1613 0.2490; 0.1607 0.4105 0.2456; 0.9936 0.9971 0.5012; 0.9932 0.1611 0.7555; 0.9994 0.4988 0.0014; 0.1572 0.9202 0.2586; 0.9955 0.5025 0.5023; 0.1564 0.7520 0.5083; 0.9924 0.6704 0.7512; 0.1598 0.9212 0.7489; 0.3334 0.1720 0.2597; 0.5041 0.4099 0.2600; 0.5129 0.2501 0.5006; 0.3352 0.4972 0.0116; 0.5000 0.7516 0.9993; 0.5081 0.9207 0.2570; 0.5072 0.7510 0.5031; 0.5036 0.9178 0.7509; 0.8395 0.2445 0.0021; 0.6690 0.1627 0.2570; 0.8306 0.2481 0.5021; 0.6737 0.1609 0.7524; 0.8376 0.7536 0.0029; 0.8361 0.9211 0.2543; 0.6723 0.5008 0.5011; 0.8397 0.9189 0.7530", "Ti": "0.1551 0.2503 0.4936; 0.1603 0.4152 0.7546; 0.8386 0.4108 0.7486; 0.6759 0.6758 0.7507", "Sc": "0.1576 0.7526 0.9896; 0.3280 0.9993 0.0094; 0.5017 0.2527 0.0016; 0.3349 0.9919 0.4820; 0.3314 0.1615 0.7374; 0.5006 0.4148 0.7399; 0.3314 0.6771 0.2454; 0.3270 0.4999 0.4787; 0.3322 0.6712 0.7405; 0.6726 0.9953 0.9887; 0.8344 0.4114 0.2495; 0.6673 0.6701 0.2467", "Mg": "0.0025 0.6696 0.2526; 0.6741 0.9999 0.5032; 0.6660 0.5019 0.9942; 0.8375 0.7528 0.4939", "N": "0.0023 0.0040 0.1934; 0.1642 0.2457 0.2007; 0.9939 0.1643 0.4427; 0.1438 0.4090 0.4395; 0.9989 0.0047 0.6929; 0.1444 0.2533 0.6892; 0.0017 0.1668 0.9456; 0.1673 0.4152 0.9491; 0.0104 0.4934 0.1863; 0.1670 0.7687 0.1919; 0.0127 0.6568 0.4592; 0.1492 0.9110 0.4483; 0.0008 0.5032 0.6987; 0.1501 0.7578 0.7066; 0.9828 0.6545 0.9405; 0.1550 0.9282 0.9363; 0.3318 0.0063 0.2287; 0.4998 0.2467 0.2133; 0.3334 0.1844 0.4577; 0.5132 0.4130 0.4584; 0.3330 0.9846 0.6965; 0.5159 0.2388 0.6928; 0.3201 0.1731 0.9457; 0.4864 0.4223 0.9421; 0.3324 0.4846 0.2125; 0.4997 0.7674 0.1864; 0.3317 0.6822 0.4681; 0.5089 0.9044 0.4428; 0.3140 0.4919 0.6896; 0.5145 0.7574 0.6954; 0.3417 0.6577 0.9573; 0.4927 0.9073 0.9386; 0.6667 0.0035 0.2012; 0.8346 0.2348 0.1916; 0.6714 0.1769 0.4447; 0.8356 0.4150 0.4650; 0.6714 0.9980 0.7189; 0.8354 0.2433 0.6944; 0.6812 0.1742 0.9397; 0.8482 0.4056 0.9388; 0.6561 0.4913 0.2000; 0.8354 0.7643 0.1901; 0.6574 0.6583 0.4562; 0.8442 0.9233 0.4388; 0.6829 0.5051 0.7003; 0.8362 0.7567 0.7053; 0.6688 0.6820 0.9435; 0.8541 0.9119 0.9422"}}, "run_times": ["one phase's search with PET-MAD, and its r²SCAN+rVV10 relaxations in our DFT code, 2 runs (96 atoms): 152 to 254 s each on 8 vCPUs (AMD EPYC, Intel Xeon).", "r²SCAN+rVV10 relaxations and responses to fields and strains, for 1 phase, in our DFT code (96 atoms): 673 s on 16 vCPUs (AMD EPYC).", "the phases relaxed again in r²SCAN, in our DFT code, with steps from PET-MAD (96 atoms): 119 s on 8 vCPUs (Intel Xeon).", "r²SCAN relaxations and responses to fields and strains, for 1 phase, in our DFT code (96 atoms): 561 s on 16 vCPUs (AMD EPYC).", "the phases relaxed again in PBEsol, in our DFT code, with steps from PET-MAD (96 atoms): 65 s on 8 vCPUs (Intel Xeon).", "PBEsol relaxations and responses to fields and strains, for 1 phase, in our DFT code (96 atoms): 1,333 s on 16 vCPUs (Intel Xeon).", "the phases relaxed again in LDA, in our DFT code, with steps from PET-MAD (96 atoms): 143 s on 8 vCPUs (Intel Xeon).", "LDA relaxations and responses to fields and strains, for 1 phase, in our DFT code (96 atoms): 538 s on 16 vCPUs (Intel Xeon 6975P-C).", "HSE06 relaxations and responses to fields and strains, for 1 phase, in our DFT code (96 atoms): 4,421 s on 16 vCPUs (AMD EPYC)."]}